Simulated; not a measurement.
{"formula": "Ba2Pd2Au15", "space_group": "R-3m", "property": "optical response and colour of a metal", "method": {"name": "r²SCAN", "program": "dft", "known_error": "In our tests on 21 metals, its reflectance near 633 nm missed the measured one by 4 percentage points in the median, but by 19 to 28 in copper, TiN and AuAl₂, and in an earlier test by 38 in VN."}, "notes": ["The spectrum is that of independent particles, without local fields or spin–orbit coupling. The free electrons' damping isn't calculated, but taken as 0.1 eV. The transitions between bands are smeared by 0.1 eV, and their lifetimes, which would smooth peaks and dips, are left out.", "A reflectance is a flat surface's at normal incidence, and the colour is that of its mirror reflection in daylight. They and ε are means over polarisations. The film is free-standing and has that mean ε, and the sunlight is AM1.5G. The sphere is far smaller than the wavelength, and a value for a range is a mean over photon energy.", "r²SCAN puts the filled d bands of Au too high, so any transitions from them begin too low, in a true metal by some tenths of an eV.", "The lowest plasmon is taken as the first energy at which ε₁ rises through zero with an ε₂ under 2, or under 5 if that zero is sharp."], "values": {"unscreened_plasma_energy_of_free_electrons_eV": 4.59, "least_unscreened_plasma_energy_over_polarisations_eV": 4.21, "polarisation_of_plasmon_and_onset": "along c", "lowest_plasmon_eV": null, "interband_onset_eV": null, "reflectance_percent": {"450 nm": 46, "550 nm": 56, "633 nm": 60, "650 nm": 60}, "permittivity_at_633_nm": {"ε1": -6.5, "ε2": 16}, "interband_ε2": {"0.5 eV": 75, "0.75 eV": 37, "1 eV": 21, "1.25 eV": 20, "1.5 eV": 18, "2 eV": 15, "3 eV": 9.7, "5 eV": 4.6}, "plasmonic_quality_−ε1/ε2_at_633_nm": 0.42, "colour_CIELAB": {"L*": 80, "a*": 1, "b*": 9, "C*": 9}, "sunlight_absorbed_by_an_opaque_piece_percent": 37, "daylight_through_a_10_nm_film_percent": 33, "width_of_hyperbolic_range_eV": 0.0, "absorption_of_a_small_sphere_in_water_um2_per_um3": {"400 to 700 nm": 23, "700 to 1350 nm": 5.9}, "mean_interband_ε2_from_800_to_2500_nm": 30}, "structure": {"cell": {"a": 9.706, "c": 14.032}, "sites": [["Ba", "6c", 0, 0, 0.3348], ["Pd", "6c", 0, 0, 0.0971], ["Au", "9d", 0.5, 0, 0.5], ["Au", "18f", 0.2955, 0, 0], ["Au", "18h", 0.1662, 0.8338, 0.486]], "relaxed_in": "r²SCAN", "starting_structure": "a calculated one from the Alexandria database"}, "ground_state": {"method": "r²SCAN", "program": "dft", "energy_above_hull_meV_per_atom": 19, "magnetic_order": "none"}, "notes_on_the_results": {"notes": ["The free electrons' plasma energy is 4.59 eV (4.2 across c and 5.3 along c). The plasmon is given for light polarised along c, where the crystal conducts best. That polarisation's ε₁ first rises through zero at 5.68 eV, but with an ε₂ of 3.5 that is too damped to count as a plasmon. With such a loss a zero counts only if its width is under a fifth of its energy, and this one's width is 4.80 eV. That polarisation has no plasmon up to 23 eV.", "For light polarised along c, the ε₂ of the transitions between bands is already over 1 at 0.3 eV, the lowest energy that is looked at, so no onset is given.", "At 633 nm, depending on the polarisation, it reflects 59% across c and 62% along c, a contrast of 3 points.", "The absorption of a small sphere of it in water has no strong, clear peak between 0.5 and 5 eV, but rises to 84 μm² per μm³ by 5 eV. The sphere's plasmon needs ε₁ near −3.5 and a small ε₂.", "From 5.68 eV to 5.98 eV, ε₁ is negative for one polarisation and positive for another. But to count as hyperbolic it has to be larger in size than ε₂ in both, and no such range is 0.05 eV wide. Within that stretch it comes nearest at 5.82 eV, where ε is −0.27 + 4.0i across c and 0.23 + 3.5i along c."]}, "run_times": {"this_property": ["r²SCAN single point with independent-particle optics (19 atoms, 175 k-points, 301 bands, k·p interpolation between the k-points): 6.0 min on 4 vCPUs (Intel Xeon)."]}}